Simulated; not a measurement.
{"material": "amorphous SiO₂/largely crystalline HfO₂ with an oxide layer of 75% Zr and 25% Sc", "family": "dipole layers between amorphous silica and largely crystalline hafnia", "design": {"dopant": "Zr", "codopant": "Sc", "share": 25}, "added_cations_1e14_per_cm2": {"Sc": 1.81, "Zr": 5.44}, "method": "Learned potentials made this structure. NEP89 quenched the two films, and PET-MAD relaxed them, and then, with every mass set to 25 u, melted the middle of the stack at 5000 K, held it at 3200 K for 4.5 ps, cooled it to 1400 K in 9 ps and then to 100 K, and relaxed it. r²SCAN at 500 eV (PAW, Γ point, dipole correction) then relaxed it for up to 12 steps, towards 0.12 eV/Å. Atoms tagged 0 stayed where the potentials put them, and those tagged 2 moved as one body. The undoped stacks' and crystalline oxides' values were calculated beforehand in the DFT code, with the same PAW files. A threshold shift is the vacuum step of a blank, which is the same stack with a layer of HfO₂, less this stack's.", "check_against_measurements": "This method missed its check: for six elements, differences between mean shifts were 0.32 V off, where 0.25 was allowed and predicting no change gives 0.44. That supports a large change's direction, and not its size. The other quantities are unchecked. Measured with Sc alone, in other stacks: −0.05 V for a whole film of its oxide, with fixed charge taken out (Adachi et al., ECS Transactions 11(4), 157, 2007). No measured shift was compared for Zr.", "limits": "There is no silicon channel, gate metal or fixed charge, and the layer was put at the interface by hand. The potentials have no explicit long-range electrostatics. PET-MAD's energies favour large dipoles more than r²SCAN's do, so it probably exaggerates differences between layers. The slab's free faces can set its gap. The melt's height is fixed by an assumed volume for each oxide, which the added thickness mostly repeats.", "note": "This is one small glass. Its step scatters from glass to glass by 0.6 to 1.2 V, depending on the layer, so only the mean of many is a prediction. A state's shares are as the DFT code divides it among the atoms, and another division would give other shares.", "zero_of_the_shifts": "The blank only adds HfO₂ to HfO₂, which should shift nothing, yet its vacuum step lies 0.26 ± 0.05 V from that of the stack with no layer, for an unknown cause. So the zero of these shifts is unsure by about that much, and those from the blank were mostly more negative than the measured ones. This layer's mean shift is negative from the blank and positive from the stack with no layer, so the calculation doesn't show which way it moves a threshold.", "threshold_shift_of_all_cells_V": {"mean": -0.095, "standard_error": 0.066, "cells": 127, "mean_from_the_stack_with_no_layer": 0.167}, "r2SCAN": {"vacuum_step_hafnia_less_silica_eV": -1.63, "slab_gap_eV": 3.57, "highest_filled_state_shares": {"Si": 0.0, "O": 0.94, "Hf": 0.06, "Zr": 0.0, "Sc": 0.0}, "lowest_empty_state_shares": {"Si": 0.0, "O": 0.44, "Hf": 0.56, "Zr": 0.0, "Sc": 0.0}, "threshold_shift_V": 0.469, "largest_force_left_eV_per_angstrom": 0.076, "dopants": {"Sc": {"effective_coordination_number": 5.88, "oxygen_bond_angstrom": 2.131, "share_of_its_oxygens_on_Si": 0.0, "share_of_its_oxygens_on_Hf": 0.92}, "Zr": {"effective_coordination_number": 5.53, "oxygen_bond_angstrom": 2.1, "share_of_its_oxygens_on_Si": 0.31, "share_of_its_oxygens_on_Hf": 0.62}}, "Si_O_Si_bridges": 42, "oxygens_on_one_Si": 12, "O_O_bonds": 0}, "structure_from_the_learned_potentials": {"cell_angstrom": [10.5, 10.5, 29.0], "elements": "Si Si O O Si O Si O Si Si O O O O O O Si O O Si O O Si O O O O O Si O O O O Si O O Si Si O O Si O Si Si O O Si Si O O O O O O Si O O O O O O O Si O O Si O Si Si O O Si O O O O O O Hf O Hf O O O Hf O O O O O O O Hf O O Hf O O O Hf O Hf Hf Hf Hf O Hf O Hf Hf O Hf O O O O O Hf O O Hf Hf O O Hf Hf O O O O O O O O O Hf Hf O O O Hf O Hf Hf O O O O Zr Zr O Zr Zr O Zr O O O O O Sc O O O Zr O Sc", "tags": "01010000111000011101111001001111111001100001110001010110001110011110111022211112211121111122122211112122122121122121211221212111121112221121111211111111111111111111111", "positions_angstrom": [[4.026, 0.804, 6.0], [8.762, 4.686, 10.254], [7.85, 9.579, 5.154], [8.056, 6.009, 9.65], [6.425, 9.243, 5.912], [7.815, 1.216, 8.368], [9.622, 6.257, 5.829], [5.628, 2.714, 8.647], [4.801, 7.732, 10.621], [2.548, 1.687, 11.046], [1.581, 5.4, 11.652], [0.784, 2.546, 5.309], [5.471, 4.987, 5.36], [0.204, 5.222, 5.129], [9.85, 6.064, 7.448], [5.882, 7.58, 9.429], [6.957, 2.153, 9.433], [1.724, 9.8, 9.219], [6.724, 6.075, 7.421], [6.609, 6.212, 9.003], [10.168, 4.479, 9.491], [3.326, 4.126, 9.928], [10.478, 1.401, 12.369], [9.876, 7.841, 5.482], [8.093, 5.905, 5.32], [3.9, 9.028, 10.322], [2.8, 4.302, 5.248], [1.184, 4.244, 7.322], [6.26, 9.172, 12.8], [6.428, 1.407, 10.793], [1.67, 6.067, 9.093], [2.446, 1.732, 9.428], [5.135, 10.399, 12.626], [4.643, 4.005, 8.956], [5.69, 5.037, 9.599], [3.598, 0.368, 7.533], [8.024, 10.09, 8.277], [2.554, 5.523, 10.394], [6.365, 8.742, 14.348], [4.524, 2.376, 5.844], [1.084, 0.961, 5.612], [5.212, 10.276, 5.528], [9.383, 9.387, 5.724], [8.879, 9.423, 11.25], [1.163, 2.283, 11.624], [7.658, 9.744, 12.28], [1.238, 4.073, 5.71], [2.177, 0.593, 8.322], [4.113, 4.438, 7.501], [6.108, 3.353, 15.978], [6.049, 7.687, 5.513], [3.786, 6.509, 10.73], [2.629, 0.649, 5.131], [8.277, 9.533, 9.747], [6.157, 4.975, 15.686], [6.734, 9.429, 7.514], [9.28, 9.691, 7.329], [1.032, 0.646, 7.2], [7.904, 3.346, 9.967], [4.025, 2.083, 11.586], [1.532, 8.119, 11.377], [10.432, 10.447, 5.031], [4.257, 4.004, 5.943], [9.255, 2.338, 12.772], [9.003, 5.025, 11.821], [2.316, 9.249, 10.622], [9.985, 0.115, 11.489], [0.467, 5.274, 8.342], [5.46, 1.456, 12.104], [9.36, 7.918, 11.472], [2.418, 0.1, 11.648], [6.55, 6.152, 5.827], [5.555, 9.837, 23.158], [8.02, 8.418, 21.815], [3.005, 9.961, 23.271], [3.75, 4.731, 17.579], [4.97, 5.936, 15.185], [0.206, 1.278, 21.241], [8.784, 4.078, 13.631], [0.028, 9.988, 23.314], [9.856, 1.414, 22.961], [9.486, 10.008, 15.834], [0.255, 8.245, 21.253], [9.086, 4.904, 17.414], [9.623, 4.752, 22.828], [1.488, 3.027, 15.95], [1.407, 1.137, 17.608], [6.586, 3.142, 18.798], [4.108, 2.994, 19.427], [0.328, 4.793, 21.213], [3.116, 6.618, 23.198], [8.044, 4.566, 21.644], [5.393, 1.382, 18.962], [0.62, 3.077, 23.107], [8.489, 6.444, 23.289], [6.776, 10.022, 21.588], [1.263, 10.053, 19.692], [0.259, 7.956, 13.941], [5.466, 4.957, 21.158], [2.608, 3.03, 17.851], [5.584, 1.362, 21.352], [5.3, 8.356, 18.964], [4.259, 8.3, 22.709], [1.949, 3.073, 21.582], [0.061, 1.213, 19.147], [2.772, 8.327, 21.295], [1.661, 10.024, 21.664], [6.78, 6.561, 19.623], [4.311, 1.114, 22.962], [0.408, 8.398, 15.793], [4.218, 6.641, 19.186], [9.682, 8.093, 22.866], [0.429, 6.504, 23.17], [4.356, 10.13, 15.56], [2.85, 4.866, 21.354], [6.769, 1.027, 17.115], [5.837, 1.804, 23.969], [5.215, 4.786, 19.085], [3.313, 8.413, 13.884], [8.707, 3.024, 23.67], [6.985, 6.392, 21.771], [10.348, 4.722, 19.225], [8.095, 0.934, 22.24], [1.384, 2.903, 19.553], [4.379, 5.001, 22.863], [7.998, 6.625, 18.009], [1.373, 6.534, 16.059], [6.685, 10.27, 19.544], [5.453, 8.396, 21.026], [3.536, 3.078, 23.032], [1.251, 4.716, 17.824], [4.07, 1.668, 17.223], [10.324, 5.207, 14.038], [5.608, 6.83, 23.145], [2.789, 1.209, 21.44], [1.743, 6.528, 21.6], [8.058, 2.985, 17.389], [4.012, 8.045, 17.107], [6.068, 4.357, 23.649], [1.444, 6.626, 19.491], [8.176, 10.005, 17.383], [9.334, 9.946, 19.038], [0.165, 8.326, 19.124], [6.897, 2.871, 22.73], [9.294, 3.014, 19.178], [5.67, 7.908, 11.982], [4.238, 10.095, 18.864], [9.328, 1.383, 17.418], [0.243, 6.783, 12.349], [5.161, 1.584, 15.314], [6.862, 8.366, 17.568], [4.7, 7.964, 15.146], [0.255, 1.374, 15.751], [6.459, 5.448, 17.277], [2.6, 6.502, 17.772], [3.489, 1.676, 14.329], [9.392, 6.543, 19.492], [6.058, 2.122, 13.452], [9.464, 7.932, 17.314], [1.545, 8.516, 17.665], [3.026, 10.095, 17.236], [0.72, 0.891, 13.756], [1.664, 10.05, 15.58], [9.311, 3.034, 15.497], [2.79, 10.365, 13.878], [7.428, 5.118, 14.702], [0.368, 4.708, 15.9]]}, "structure_after_r2SCAN": {"cell_angstrom": [10.5, 10.5, 29.0], "elements": "Si Si O O Si O Si O Si Si O O O O O O Si O O Si O O Si O O O O O Si O O O O Si O O Si Si O O Si O Si Si O O Si Si O O O O O O Si O O O O O O O Si O O Si O Si Si O O Si O O O O O O Hf O Hf O O O Hf O O O O O O O Hf O O Hf O O O Hf O Hf Hf Hf Hf O Hf O Hf Hf O Hf O O O O O Hf O O Hf Hf O O Hf Hf O O O O O O O O O Hf Hf O O O Hf O Hf Hf O O O O Zr Zr O Zr Zr O Zr O O O O O Sc O O O Zr O Sc", "tags": "01010000111000011101111001001111111001100001110001010110001110011110111022211112211121111122122211112122122121122121211221212111121112221121111211111111111111111111111", "positions_angstrom": [[4.026, 0.804, 6.0], [8.759, 4.689, 10.236], [7.85, 9.579, 5.154], [8.06, 6.017, 9.642], [6.425, 9.243, 5.912], [7.815, 1.216, 8.368], [9.622, 6.257, 5.829], [5.628, 2.714, 8.647], [4.809, 7.741, 10.613], [2.567, 1.702, 11.031], [1.596, 5.4, 11.644], [0.784, 2.546, 5.309], [5.471, 4.987, 5.36], [0.204, 5.222, 5.129], [9.85, 6.064, 7.448], [5.886, 7.581, 9.424], [6.959, 2.154, 9.421], [1.726, 9.804, 9.22], [6.724, 6.075, 7.421], [6.611, 6.214, 8.997], [10.172, 4.477, 9.492], [3.338, 4.128, 9.931], [10.496, 1.409, 12.342], [9.876, 7.841, 5.482], [8.093, 5.905, 5.32], [3.91, 9.036, 10.315], [2.8, 4.302, 5.248], [1.184, 4.244, 7.322], [6.29, 9.187, 12.787], [6.44, 1.404, 10.783], [1.673, 6.071, 9.094], [2.457, 1.739, 9.419], [5.162, 10.419, 12.631], [4.651, 4.008, 8.95], [5.696, 5.038, 9.597], [3.598, 0.368, 7.533], [8.024, 10.09, 8.277], [2.567, 5.528, 10.385], [6.402, 8.745, 14.332], [4.524, 2.376, 5.844], [1.084, 0.961, 5.612], [5.212, 10.276, 5.528], [9.383, 9.387, 5.724], [8.895, 9.436, 11.236], [1.182, 2.292, 11.606], [7.69, 9.761, 12.283], [1.238, 4.073, 5.71], [2.177, 0.593, 8.322], [4.113, 4.438, 7.501], [6.109, 3.383, 15.936], [6.049, 7.687, 5.513], [3.797, 6.516, 10.733], [2.629, 0.649, 5.131], [8.267, 9.54, 9.75], [6.167, 5.002, 15.641], [6.734, 9.429, 7.514], [9.28, 9.691, 7.329], [1.032, 0.646, 7.2], [7.903, 3.35, 9.953], [4.04, 2.093, 11.582], [1.552, 8.134, 11.38], [10.432, 10.447, 5.031], [4.257, 4.004, 5.943], [9.274, 2.347, 12.747], [8.992, 5.029, 11.803], [2.33, 9.259, 10.615], [10.008, 0.125, 11.461], [0.467, 5.274, 8.342], [5.478, 1.472, 12.089], [9.379, 7.932, 11.457], [2.444, 0.113, 11.635], [6.55, 6.152, 5.827], [5.562, 9.86, 23.107], [8.028, 8.441, 21.764], [3.012, 9.984, 23.22], [3.77, 4.741, 17.526], [4.976, 5.948, 15.127], [0.21, 1.31, 21.19], [8.801, 4.089, 13.603], [0.035, 10.012, 23.263], [9.864, 1.437, 22.91], [9.52, 10.031, 15.794], [0.258, 8.255, 21.203], [9.103, 4.924, 17.375], [9.63, 4.775, 22.777], [1.511, 3.038, 15.919], [1.428, 1.139, 17.566], [6.595, 3.165, 18.728], [4.119, 3.015, 19.391], [0.334, 4.814, 21.163], [3.123, 6.641, 23.148], [8.052, 4.589, 21.593], [5.412, 1.4, 18.912], [0.627, 3.1, 23.057], [8.496, 6.467, 23.238], [6.783, 10.045, 21.537], [1.268, 10.068, 19.649], [0.267, 7.966, 13.915], [5.483, 4.97, 21.11], [2.627, 3.046, 17.807], [5.591, 1.385, 21.301], [5.314, 8.366, 18.912], [4.267, 8.324, 22.658], [1.956, 3.096, 21.531], [0.075, 1.226, 19.096], [2.779, 8.35, 21.244], [1.668, 10.047, 21.614], [6.788, 6.586, 19.57], [4.318, 1.137, 22.911], [0.43, 8.424, 15.751], [4.224, 6.653, 19.145], [9.689, 8.116, 22.815], [0.436, 6.527, 23.119], [4.393, 10.144, 15.532], [2.857, 4.889, 21.303], [6.794, 1.049, 17.05], [5.844, 1.828, 23.919], [5.227, 4.798, 19.033], [3.328, 8.425, 13.864], [8.714, 3.047, 23.619], [6.993, 6.416, 21.72], [10.362, 4.747, 19.176], [8.102, 0.957, 22.189], [1.393, 2.921, 19.502], [4.386, 5.024, 22.812], [8.016, 6.649, 17.96], [1.403, 6.554, 16.021], [6.707, 10.304, 19.49], [5.458, 8.423, 20.975], [3.543, 3.101, 22.981], [1.275, 4.737, 17.786], [4.092, 1.681, 17.188], [10.332, 5.22, 14.003], [5.615, 6.853, 23.094], [2.797, 1.232, 21.389], [1.75, 6.551, 21.55], [8.091, 3.001, 17.34], [4.032, 8.063, 17.073], [6.075, 4.38, 23.599], [1.45, 6.641, 19.441], [8.195, 10.024, 17.328], [9.353, 9.958, 18.98], [0.177, 8.341, 19.074], [6.904, 2.894, 22.679], [9.308, 3.034, 19.122], [5.682, 7.932, 11.972], [4.26, 10.111, 18.819], [9.342, 1.396, 17.374], [0.258, 6.79, 12.325], [5.193, 1.602, 15.282], [6.881, 8.391, 17.527], [4.725, 7.98, 15.113], [0.278, 1.387, 15.713], [6.465, 5.485, 17.226], [2.618, 6.518, 17.731], [3.512, 1.685, 14.309], [9.398, 6.568, 19.454], [6.08, 2.154, 13.426], [9.485, 7.942, 17.264], [1.567, 8.538, 17.626], [3.046, 10.114, 17.196], [0.742, 0.898, 13.723], [1.69, 10.065, 15.54], [9.345, 3.051, 15.46], [2.822, 10.38, 13.846], [7.458, 5.147, 14.682], [0.407, 4.73, 15.856]]}, "run_times": ["melt and quench of 2 cells with the learned potential PET-MAD, 64 runs (167 atoms): 2,352 to 5,204 s each on 4 vCPUs (AMD EPYC, Intel Xeon).", "r²SCAN relaxation, 128 runs (167 atoms): 99 to 1,208 s each on 16 vCPUs (AMD EPYC, Intel Xeon).", "HSE06 single point, 4 runs (167 atoms): 460 to 646 s each on 16 vCPUs (AMD EPYC)."]}